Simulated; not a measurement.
{"formula": "CaNb2O(P4O13)(P2O7)", "space_group": "C2/m", "property": "surface energy and band edges", "of": {"face": "(0 0 1)", "termination": "half a plane of O, with O at 0.51 Å beneath it as cut"}, "method": {"name": "r²SCAN on a slab", "program": "dft"}, "notes": ["The cut leaves half of one plane on each side, and a face that ends in a whole plane can have very different values.", "The cut breaks 2.8 Ca–O (2.38 Å) and 2.8 P–O (1.60 Å) bonds per nm², for the two new faces together.", "The slab is bare and stoichiometric. A learned potential (PET-OMat) chose its cut and starting positions, from which r²SCAN relaxed it.", "The remaining notes are on the crystal's structure and ground state.", "The gap in r²SCAN is typically 20 to 30% too narrow, by our tests."], "caution": "Some of these results are doubtful; see the notes after them.", "structure": {"cell": {"a": 13.336, "b": 10.656, "c": 12.419, "beta": 96.1}, "sites": [["Ca", "4i", 0.2247, 0, 0.6363], ["Nb", "4g", 0, 0.2449, 0], ["Nb", "4i", 0.2862, 0, 0.3215], ["P", "4i", 0.1402, 0, 0.9091], ["P", "4i", 0.3431, 0, 0.0428], ["P", "8j", 0.0602, 0.2632, 0.6027], ["P", "8j", 0.1101, 0.2399, 0.2674], ["O", "4h", 0, 0.3302, 0.5], ["O", "4i", 0.1265, 0, 0.7897], ["O", "4i", 0.2593, 0, 0.9424], ["O", "4i", 0.2774, 0, 0.4589], ["O", "4i", 0.2971, 0, 0.1459], ["O", "8j", 0.0237, 0.1946, 0.3381], ["O", "8j", 0.0571, 0.2394, 0.1498], ["O", "8j", 0.0946, 0.3817, 0.9726], ["O", "8j", 0.0987, 0.116, 0.9647], ["O", "8j", 0.1018, 0.3692, 0.6756], ["O", "8j", 0.1308, 0.1688, 0.5689], ["O", "8j", 0.1506, 0.3639, 0.3005], ["O", "8j", 0.1845, 0.1317, 0.2778]], "relaxed_in": "r²SCAN", "starting_structure": "a measured one from the Crystallography Open Database", "slab": {"atoms": 60, "thickness_A": 12.3, "surface_cell": {"a": 8.54, "b": 8.54, "gamma": 77.3}}}, "values": {"surface_energy_J_per_m2": null, "ionisation_energy_eV": null, "electron_affinity_eV": null}, "ground_state": {"method": "r²SCAN", "program": "dft", "energy_above_hull_meV_per_atom": 0, "magnetic_order": "none"}, "notes_on_the_results": {"notes": ["More than 3.5 Å below the face, neighbouring atoms move 0.5 Å against each other as the slab relaxes, so it may no longer be a piece of this crystal. So its figures are unreliable, and none is given as a value."], "on_the_method": {"known_error": "None applies, since it gives no value."}}, "run_times": {"this_property": ["The learned potential PET-OMat, first guess at the structure, which DFT may not use (60 atoms): 22 s on 4 vCPUs (AMD EPYC).", "The learned potential PET-OMat, screening and relaxations of candidate slabs, 4 runs: from 8.8 min (at most 128 atoms, 1 face) to 46 min (at most 128 atoms, 9 faces) on 16 vCPUs (AMD EPYC), summing to 89 min.", "r²SCAN relaxation in a fixed cell, 5 runs (4 k-points, cell with vacuum): from 54 s (60 atoms, 17 steps) to 2.4 min (180 atoms, 8 steps) on 16 vCPUs (AMD EPYC), summing to 8.8 min.", "r²SCAN single point (120 atoms, 6 k-points, cell with vacuum): 4 s on one H100 GPU.", "r²SCAN single point (60 atoms, 18 k-points): 38 s on 4 vCPUs (Intel Xeon 6975P-C).", "r²SCAN single point, 12 runs: from 14 s (60 atoms, 18 k-points) to 5.2 min (120 atoms, 49 k-points, cell with vacuum) on 16 vCPUs (AMD EPYC), summing to 15 min.", "r²SCAN single point with band energies, 4 runs: from 10 s (60 atoms, 8 k-points, bands at 1 k-point) to 4.4 min (180 atoms, 6 k-points, bands at 17 k-points, cell with vacuum) on 16 vCPUs (AMD EPYC), summing to 8.4 min.", "HSE06 single point with band energies (60 atoms, 12 k-points, bands at 1 k-point): 38 s on 32 vCPUs (AMD EPYC).", "HSE06 single point, 2 runs (120 atoms, 2 k-points, cell with vacuum): 2.0 to 2.8 min each on 16 vCPUs (AMD EPYC).", "Together these used 34 vCPU-hours and 4 s of an H100.", "These runs were for 4 cuts of its faces together."]}}